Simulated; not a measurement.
{"formula": "Ti8VGe2", "space_group": "C2/m", "property": "relaxed structure and formation energy", "method": {"name": "r²SCAN", "program": "dft", "known_error": "On magnetic metals in our tests, it missed measured formation enthalpies by 0.08 eV per atom and volumes by 2% on average. Its competing phases and elements may have used any of our builds. Put on one zero, their energies agreed within 0.13 meV per atom in nine of ten, but about one magnetic run in fifty ended in another state."}, "notes": ["A learned potential took the relaxation's first steps, and DFT finished it. No distortion of lower symmetry was looked for, except any that an order of spins or orbitals brings, so the crystal may be unstable against one.", "The hull is built from a list of measured and predicted phases of these elements, in the same method. Most of those were relaxed by a learned potential and then loosely by DFT, which in a few left the potential's cell as it was.", "In our tests the cohesive energies of 22 transition metals missed by 0.4 eV per atom on average, and a compound carries its elements' errors in proportion.", "The states at the Fermi level are averaged over about 0.1 eV.", "A label such as Ti1 counts that element's sites, in the structure's order.", "The formation energy is relative to ω-Ti (lower in r²SCAN than its usual form), bcc V and diamond Ge.", "Our list of phases has no other structure of this formula, so none was compared.", "A non-collinear magnetic order, of which none was calculated, may be lower.", "r²SCAN can give a metal moments that are too large, or that the real one lacks, and can choose the wrong order."], "caution": "Some of these results are doubtful; see the notes after them.", "structure": {"cell": {"a": 15.315, "b": 3.781, "c": 6.948, "beta": 114.18}, "sites": [["Ti", "4i", 0.0825, 0, 0.4596], ["Ti", "4i", 0.1759, 0, 0.9268], ["Ti", "4i", 0.3333, 0, 0.7421], ["Ti", "4i", 0.4602, 0, 0.2163], ["V", "2a", 0, 0, 0], ["Ge", "4i", 0.3013, 0, 0.3272]], "relaxed_in": "r²SCAN", "before_relaxation": {"source": "a calculated one from the Alexandria database", "space_group": "C2/m", "cell": {"a": 14.56, "b": 4.022, "c": 6.891, "beta": 115.66}, "sites": [["Ti", "4i", 0.084, 0, 0.4471], ["Ti", "4i", 0.1742, 0, 0.9158], ["Ti", "4i", 0.3311, 0, 0.7461], ["Ti", "4i", 0.4634, 0, 0.2094], ["V", "2a", 0, 0, 0], ["Ge", "4i", 0.3037, 0, 0.333]]}}, "values": {"formation_energy_eV_per_atom": -0.271, "energy_above_hull_meV_per_atom": 97, "cohesive_energy_eV_per_atom": 4.81, "band_gap_eV": 0.0, "states_at_fermi_level_per_eV_per_atom": 0.81, "unenhanced_sommerfeld_coefficient_mJ_per_K2_per_mol_of_atoms": 1.91, "density_g_per_cm3": 5.24, "volume_Å3_per_atom": 16.68, "magnetic_order": "antiferromagnetic", "kind_of_order_is_decided_in_this_method": true, "net_moment_μB_per_formula_unit": 0.0, "dimensions_of_bonding": 3, "is_polar": false, "nearest_neighbours_Å": {"Ti–Ge": 2.6, "Ti–V": 2.64}, "neighbours": {"Ti1": "2 Ge at 2.60 Å, 8 Ti at 2.71 to 3.21 Å and 1 V at 2.91 Å", "Ti2": "3 Ge (1 at 2.66 and 2 at 2.70 Å), 8 Ti at 2.68 to 3.16 Å and 1 V at 2.94 Å [distorted cuboctahedron]", "Ti3": "3 Ge (2 at 2.69 and 1 at 2.72 Å), 7 Ti at 2.95 to 3.16 Å and 2 V at 3.09 Å", "Ti4": "2 V at 2.64 Å, 8 Ti (4 at 2.68 to 2.71 and 4 at 3.06 to 3.21 Å) and 1 Ge at 2.84 Å", "V": "12 Ti at 2.64 to 3.09 Å", "Ge": "9 Ti at 2.60 to 2.84 Å"}, "shortest_distances_of_other_pairs_Å": {"V–V": 3.78, "Ge–Ge": 3.78}, "lowest_mixture_of_other_formulas": [{"formula": "Ti2Ge", "space_group": "P-62m", "share_of_atoms": 0.545, "formation_energy_eV_per_atom": -0.67, "structure_is_from": "Alexandria"}, {"formula": "Ti", "share_of_atoms": 0.318}, {"formula": "TiV2", "space_group": "I4/mmm", "share_of_atoms": 0.136, "formation_energy_eV_per_atom": -0.016, "structure_is_from": "Alexandria"}], "energy_above_that_mixture_meV_per_atom": 97}, "notes_on_the_results": {"notes": ["In its magnetic order, a distortion strains the crystal by up to 0.5% and shifts atoms by up to 0.05 Å, which is averaged out in the structure that is given."]}, "run_times": {"relaxation_and_ground_state": ["The learned potential PET-OMat, first guess at the structure, which DFT may not use (11 atoms): 9 s on 4 vCPUs (Intel Xeon).", "r²SCAN single point (11 atoms, 48 k-points, spin-polarised): 6.5 min on 4 vCPUs (Intel Xeon).", "r²SCAN relaxation, 2 runs (spin-polarised, 7 steps): 27 s (11 atoms, 240 k-points) and 77 s (22 atoms, 5×5×5 k-mesh) on 16 vCPUs.", "r²SCAN single point (11 atoms, 240 k-points, light settings): 26 s on 4 vCPUs (Intel Xeon).", "r²SCAN single point, 18 runs (spin-polarised): from 8 s (11 atoms, 288 k-points, light settings) to 2.5 min (22 atoms, 144 k-points, light settings) on 16 vCPUs, summing to 14 min.", "r²SCAN single point with band energies (22 atoms, 256 k-points, bands at 373 k-points, spin-polarised): 3.5 min on 16 vCPUs (Intel Xeon).", "Together these used 5.6 vCPU-hours."]}}